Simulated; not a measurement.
{"fragment": "RhO(hfac)", "formula": "RhC5HO3F6", "abbreviations": {"hfac": "hexafluoroacetylacetonate, C5HO2F6"}, "face": "Rh(211)", "about": "Part of a network of reactions for the thermal atomic layer deposition of Rh on itself. The slab was cut from the crystal at rev-vdW-DF2's lattice (a = 3.811 Å), and is 8.4 Å thick, with its lowest 50% of atoms held. It has (111) terraces three atoms wide, between (100) steps. In rev-vdW-DF2's tests of this slab with Cl, CO and an adatom, a finer k-mesh than the energies' moved an energy of adsorption by up to 0.02 eV (1.3%), a wider cell (where the site was the same) by 0.006 eV (0.4%), and more held layers by 0.03 eV (1.7%), where the percentages are of those energies' mean size. The clean slab has no moment in rev-vdW-DF2, but r²SCAN+rVV10 has a magnetic state that is 2 meV an atom lower, which isn't used.", "method": "Plane-wave PAW DFT. rev-vdW-DF2 made the structures and vibrations, from starts that learned potentials proposed, and r²SCAN+rVV10, optB88-vdW and RPBE are single points on those structures. optB88-vdW is close kin to rev-vdW-DF2, so their agreement shows little, and RPBE has no dispersion, so it binds large fragments too weakly. A star marks what is adsorbed. Each fragment is alone in its cell on a clean face, where a film that grows is crowded and rough. Energies are electronic, with no zero-point energy unless they say so. The slab is Rh120, with its lowest 60 atoms held, in a cell of 1.78 nm² by 25 Å, with a dipole correction. Its k-mesh is 2×2 shifted for structures and 2×2 shifted for energies, which are extrapolated from a Gaussian smearing of 0.2 eV. Each energy had a search for lower electronic states. rev-vdW-DF2's also tested for a magnet, and the other methods have spin only where it found one. Free molecules and solids were relaxed in rev-vdW-DF2 too, in cells and meshes of their own, and each method has one cutoff for them and the slab. Atoms count as bonded within 1.22 times the sum of their covalent radii plus 0.1 Å, and hollows of different stacking aren't told apart. Wavenumbers are with the slab held still, so by the reduced mass the stretch of a bond to one of its atoms is too low, by up to about half where that atom is much the lighter.", "search": "The learned potential PET-MAD relaxed 112 starts, which were made by docking it at random sites. It then tried 96 changes to the lowest. Another learned potential relaxed 144 more starts. DFT relaxed 4 of the proposed structures.", "known_errors": ["Against 9 binding energies of H, O and small molecules on Ru, Rh and Ir, derived from measurements, the mean absolute error was 0.33 eV (29% of the mean size) in rev-vdW-DF2, 0.49 (43%) in r²SCAN+rVV10, 0.33 (29%) in optB88-vdW and 0.29 (25%) in RPBE. In rev-vdW-DF2, all of them were too strong. RPBE's error is mostly that of NH₃ and two alkanes, which it binds too weakly or not at all. In rev-vdW-DF2, 7 differences between them of over 0.2 eV (0.61 on average) were 25% off, and 100% had the right sign. So rev-vdW-DF2 missed our pass mark (0.2 eV and 25%, with differences under 50% off and 85% right in sign). Trends between faces are barely tested. No measured case had a halogen, a precursor or a large ligand, or was on Mo or a compound.", "In all 26 whole reactions that were checked against tabulated enthalpies (of metal halides, carbonyls and RuO₄), all four methods put the way from the gaseous precursor to the film too far uphill, by a mean 1.6 to 1.9 eV a molecule (47% to 57% of the mean size). Their spread doesn't show this error, and how it's shared among the steps is unknown.", "A random 75 early fragments were searched again, about three times as hard and from another seed. In rev-vdW-DF2 that found a state over 0.1 eV lower (3% of a mean formation energy) in 6 of them, by at most 0.8 eV. The larger ones among them had had about 50 to 65 starts on PET-MAD, where later ones have 112."], "first_starts_that_became_something_else_on_PET-MAD": {"RhO(CF2C(O)CHC(CF3)O)* + F*": 2, "RhO(CF3C(O)CC(CF3)O)* + H*": 2, "Rh(hfac)* + O*": 1, "RhO* + hfac*": 1, "others": 1}, "formation_energy_eV": {"reaction": "Rh(solid) + 3 H2O(g) + 5 CH4(g) + 6 HF(g) → RhO(hfac)* + 15.5 H2(g)", "rev-vdW-DF2": 8.45, "r²SCAN+rVV10": 8.68, "optB88-vdW": 8.07, "RPBE": 12.21, "range": "4.14 eV, 44% of their mean size (0.61 eV without RPBE)", "signs": "agree"}, "in_rev-vdW-DF2": {"bonded": "Rh to 5 Rh; O to 2 Rh; O to 1 Rh (×2); C to 1 Rh (×3)", "bonds_to_the_slab_Å": {"Rh1–Rh(s)": [2.6, 2.62, 2.62, 2.65, 2.78], "O2–Rh(s)": [1.98, 2.01], "O3–Rh(s)": [2.18], "C4–Rh(s)": [2.19], "C5–Rh(s)": [2.12], "C7–Rh(s)": [2.18], "O8–Rh(s)": [2.02]}, "own_bonds_Å": {"Rh1–O2": 1.95, "Rh1–O3": 2.02, "O3–C4": 1.38, "C4–C5": 1.49, "C5–C7": 1.45, "C7–O8": 1.32, "C7–C9": 1.54, "C9–F10": 1.35, "C9–F11": 1.36, "C9–F12": 1.36, "C4–C13": 1.54, "C13–F14": 1.36, "C13–F15": 1.35, "C13–F16": 1.36}, "bader_charge_e": -1.36, "bader_charges_e": {"Rh1": 0.51, "O2": -0.75, "O3": -0.95, "C4": 0.49, "C5": -0.1, "C7": 0.64, "O8": -0.98, "C9": 1.75, "F10": -0.64, "F11": -0.64, "F12": -0.61, "C13": 1.74, "F14": -0.61, "F15": -0.65, "F16": -0.64}, "work_function_eV": {"clean": 5.14, "with_it": 5.61}, "d_band_centre_of_the_bonded_atoms_when_clean_eV": -1.74, "largest_move_of_a_slab_atom_Å": 0.2, "wavenumbers_cm-1": "44 47 49 55 61 77 101 112 131 145 170 189 207 232 262 296 325 331 368 385 398 424 434 453 494 511 534 543 569 609 636 671 710 772 805 867 956 998 1057 1074 1088 1100 1142 1159 1197 1275 1359 3028", "poses_and_their_eV_above_it_on_the_structures_mesh": [["Rh to 5 Rh; O to 2 Rh; O to 1 Rh (×2); C to 1 Rh (×3)", 0.0], ["Rh to 5 Rh; O to 2 Rh; O to 1 Rh (×2); C to 1 Rh (×3)", 0.34], ["Rh to 4 Rh; O to 2 Rh; C to 1 Rh (×2); O to 1 Rh", 0.41], ["Rh to 4 Rh; O to 2 Rh; O to 1 Rh; C to 1 Rh (×2)", 0.42]], "structure_Å": "Rh1 0.00 0.00 0.83; O2 -1.79 -0.33 1.52; O3 1.93 -0.18 1.40; C4 2.70 -1.32 1.51; C5 4.10 -0.99 1.89; H6 4.65 -1.81 2.37; C7 4.69 0.32 2.05; O8 4.09 1.50 1.98; C9 6.04 0.39 2.80; F10 6.82 1.39 2.33; F11 6.74 -0.77 2.71; F12 5.81 0.62 4.11; C13 2.08 -2.35 2.46; F14 1.98 -1.83 3.71; F15 0.84 -2.73 2.10; F16 2.85 -3.47 2.55; Rh(s) -0.10 1.42 -1.41; Rh(s) 0.46 -1.30 -1.40; Rh(s) 2.31 0.49 -0.64; Rh(s) -1.81 -1.76 0.10; Rh(s) -2.31 0.95 0.09; Rh(s) 2.88 -2.13 -0.52; Rh(s) 4.86 -0.40 0.00; Rh(s) 4.20 2.23 0.09"}, "run_times": ["a search for a fragment's poses with the learned potential PET-MAD (136 atoms): 1,131 s on 16 vCPUs (AMD EPYC).", "relaxations with a learned potential, and not DFT (136 atoms): 35 s on one shared H100.", "rev-vdW-DF2 relaxation of a slab, 5 runs (120 to 136 atoms): 124 to 1,568 s each on 16 vCPUs (AMD EPYC, Intel Xeon).", "rev-vdW-DF2 single point on a slab, with a search for lower electronic states, 3 runs (120 to 136 atoms): 351 to 678 s each on 16 vCPUs (AMD EPYC, Intel Xeon).", "r²SCAN+rVV10 single point on a slab, with a search for lower electronic states, 2 runs (120 to 136 atoms): 295 to 1,210 s each on 16 vCPUs (AMD EPYC, Intel Xeon).", "optB88-vdW single point on a slab, with a search for lower electronic states, 2 runs (120 to 136 atoms): 85 to 108 s each on 16 vCPUs (AMD EPYC).", "RPBE single point on a slab, with a search for lower electronic states, 2 runs (120 to 136 atoms): 164 to 174 s each on 16 vCPUs (Intel Xeon).", "rev-vdW-DF2 force constants of an adsorbate by finite differences in the DFT code, 3 runs (136 atoms): 3,227 to 6,737 s each on 16 vCPUs (Intel Xeon)."]}